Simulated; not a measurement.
{"formula": "PrAuGe", "space_group": "P6_3mc", "property": "Seebeck coefficient against doping and temperature", "of": {"carriers": "electrons"}, "method": {"name": "Boltzmann equation at a constant relaxation time, on HSE06's bands without spin–orbit coupling, as our own script fitted them to its levels and r²SCAN's", "program": "Our DFT code and BoltzTraP2 26.3.1", "known_error": "In our tests on five undoped semimetals at 300 K, it had the wrong sign in two, and missed the measured coefficients by 8 to 79 μV/K, while it gave another, Fe₂VAl, a false gap of about 1 eV. In later tests with our DFT code on ScAs and WSi₂, whose bands overlap by over 1 eV, it had the right signs, and missed their small coefficients by up to 7 μV/K. Our only test on a doped crystal whose bands overlap by over 0.1 eV in r²SCAN was Cu₃SbSe₄, which is really a semiconductor, and there it missed measured coefficients by up to 370 μV/K. Those tests were with spin–orbit coupling."}, "notes": ["Each mass is that of one parabolic band with as many electrons and the same conductivity or Seebeck coefficient. Those are of the electrons alone, and count the undoped crystal's own among them.", "The values without an axis are for grains of all orientations side by side.", "While one sign of carrier conducts, the coefficient depends on how the relaxation time changes with energy, and not on its length. The second set of values has scattering in proportion to the density of states, which in doped crystals missed measurements by more, nearly always falling short, and sometimes had the wrong sign. Among undoped semimetals it had the measured sign in CoSi, NbP, NbAs, TaAs and ScAs, but on r²SCAN's bands not in Fe₂VAl.", "Doping only moves the Fermi level in the static crystal's bands, which is crude at 10²¹ per cm³. Phonon drag and polarons are left out, and whether the crystal can be so doped or so heated isn't calculated.", "The remaining notes are on the crystal's structure and ground state.", "Pr is calculated as trivalent, with its 4f electrons held in the core, so their moment and levels are left out. Its PAW file is pslibrary's, regenerated with an added f projector that was set by agreement with VASP.", "The ground state's values with spin–orbit coupling are our DFT code's without it, plus the changes that VASP finds in r²SCAN, since our DFT code can't add it with our PAW files that hold 4f electrons in the core."], "caution": "Some of these results are doubtful; see the notes after them.", "values": {"net_doping_per_cm3": [1e+18, 1e+19, 1e+20, 1e+21], "seebeck_coefficient_microvolt_per_K": {"300 K": [-10, -10, -11, -18], "600 K": [-13, -14, -16, -31], "900 K": [-13, -13, -15, -34]}, "seebeck_coefficient_with_scattering_by_density_of_states_microvolt_per_K": {"300 K": [63, 62, 57, 30], "600 K": [112, 112, 112, 99], "900 K": [99, 99, 102, 117]}, "seebeck_coefficient_by_axis_microvolt_per_K": {"a": {"300 K": [-6, -6, -7, -9], "600 K": [-5, -5, -6, -14], "900 K": [1, 1, -1, -13]}, "c": {"300 K": [-30, -31, -34, -52], "600 K": [-56, -57, -62, -92], "900 K": [-72, -73, -78, -106]}}, "conductivity_over_relaxation_time_1e18_per_ohm_m_s": {"300 K": [89, 89, 90, 100], "600 K": [93, 93, 94, 100], "900 K": [99, 99, 100, 110]}, "conductivity_over_relaxation_time_by_axis_1e18_per_ohm_m_s": {"a": {"300 K": [110, 110, 110, 120], "600 K": [120, 120, 120, 120], "900 K": [120, 120, 120, 120]}, "c": {"300 K": [40, 40, 42, 59], "600 K": [47, 47, 49, 67], "900 K": [55, 55, 56, 74]}}, "undoped_seebeck_coefficient_microvolt_per_K": {"300 K": -10, "600 K": -13, "900 K": -12}, "undoped_seebeck_coefficient_with_scattering_by_density_of_states_microvolt_per_K": {"300 K": 63, "600 K": 112, "900 K": 99}, "undoped_seebeck_coefficient_by_axis_microvolt_per_K": {"a": {"300 K": -6, "600 K": -5, "900 K": 1}, "c": {"300 K": -30, "600 K": -56, "900 K": -72}}, "undoped_conductivity_over_relaxation_time_1e18_per_ohm_m_s": {"300 K": 89, "600 K": 93, "900 K": 99}, "undoped_conductivity_over_relaxation_time_by_axis_1e18_per_ohm_m_s": {"a": {"300 K": 110, "600 K": 120, "900 K": 120}, "c": {"300 K": 40, "600 K": 47, "900 K": 55}}, "undoped_carriers_of_each_sign_per_cm3": {"300 K": 7e+20, "600 K": 7.5e+20, "900 K": 8.4e+20}, "fermi_level_above_the_conduction_band_bottom_eV": {"300 K": [0.09, 0.09, 0.1, 0.16], "600 K": [0.07, 0.07, 0.08, 0.14], "900 K": [0.04, 0.04, 0.05, 0.12]}, "conductivity_mass_in_electron_masses": {"300 K": [1.0, 1.0, 1.0, 1.1], "600 K": [1.1, 1.1, 1.1, 1.2], "900 K": [1.2, 1.2, 1.2, 1.2]}, "seebeck_mass_in_electron_masses": {"300 K": [2.6, 2.6, 2.6, 2.9], "600 K": [3.0, 3.0, 3.0, 3.3], "900 K": [3.2, 3.2, 3.2, 3.4]}, "highest_power_factor_over_relaxation_time_1e10_W_per_m_K2_s": {"300 K": 3.2, "600 K": 9.8, "900 K": 12}, "doping_at_that_power_factor_per_cm3": {"300 K": 1e+21, "600 K": 1e+21, "900 K": 1e+21}, "seebeck_coefficient_at_that_power_factor_microvolt_per_K": {"300 K": -18, "600 K": -31, "900 K": -34}, "overlap_of_these_bands_eV": 1.13}, "structure": {"cell": {"a": 4.449, "c": 8.122}, "sites": [["Pr", "2a", 0, 0, 0], ["Au", "2b", "1/3", "2/3", 0.2361], ["Ge", "2b", "1/3", "2/3", 0.7729]], "relaxed_in": "r²SCAN", "starting_structure": "a calculated one from the Materials Project"}, "ground_state": {"method": "r²SCAN", "program": "our DFT code", "energy_above_hull_meV_per_atom": 0, "magnetic_order_without_4f_moments": "none"}, "notes_on_the_results": {"notes": ["The bands are r²SCAN's, corrected by a fit to HSE06's own levels at 98 k-points. Near the edges the fit misses a point that is left out of it by about 11 meV, on average.", "The bands have an overlap of 1.13 eV, against an overlap of 0.98 eV in r²SCAN. A narrow gap or an overlap can change much with the method, and these results with it. The 4f electrons of Pr are held in the core. That leaves out their moments, which would scatter the carriers, and their levels, which may lie in the gap and trap them.", "Within 0.3 eV of their bottom, the conduction bands have minima at M (3 valleys). Valleys with a barrier of under 15 meV between them count as one.", "These bands leave out spin–orbit coupling, which our DFT code can't give with the PAW files that we made to hold 4f in the core. It would change the coefficient wherever it splits or moves a band's edge. In VASP's r²SCAN, the bands have an overlap of 0.96 eV with it, and an overlap of 0.88 eV without.", "BoltzTraP2 interpolated the bands from 715 k-points that symmetry leaves distinct, and misses further points in and around the overlap by about 11 meV.", "If the real crystal has a gap, even HSE06 may leave it too narrow or closed, since the structure was relaxed without one, which can move the bonds that set it.", "The undoped crystal's own electrons and holes change the coefficient by 10 μV/K or more up to 10²¹ per cm³ at 300 K, up to 10²¹ at 600 K and up to 10²¹ at 900 K, and the second set's often at heavier doping and lower temperature too. Those values hang on the overlap, and on giving electrons and holes the same relaxation time.", "The undoped values hang on the overlap, and the coefficient above all on the assumption that electrons and holes have the same relaxation time. At 300, 600 and 900 K the two sets disagree even in its sign, so the bands alone don't settle it.", "The highest power factor is sought among the dopings of 10¹⁷ to 10²¹ per cm³ that give the coefficient the carriers' own sign, and leave the Fermi level within 0.5 eV of the overlap. At 300, 600 and 900 K it is still rising at one of those limits. At 300, 600 and 900 K its coefficient is under 100 μV/K in size, so the carriers' own conduction of heat would leave a poor thermoelectric."]}, "run_times": {"this_property": ["Our DFT code, r²SCAN single point with band energies, 8 runs (6 atoms, 405 k-points): from 10 s (bands at 10 k-points) to 31 s (bands at 241 k-points) on 4 vCPUs (AMD EPYC), summing to 2.4 min.", "Gaussian-process model of a hybrid's correction to the bands, 5 runs: 2 s each on 4 vCPUs (AMD EPYC), summing to 10 s.", "Our DFT code, HSE06 single point with band energies, 4 runs (6 atoms, 75 k-points, light settings): from 2.4 min (bands at 20 k-points) to 4.0 min (bands at 28 k-points) on 16 vCPUs (AMD EPYC), summing to 12 min.", "BoltzTraP2, band interpolation and Boltzmann transport (6 atoms, 12 bands, 715 irreducible k-points): 36 s on 4 vCPUs (AMD EPYC).", "BoltzTraP2, band interpolation and search for valleys (6 atoms, 12 bands, 715 irreducible k-points): 29 s on 4 vCPUs (AMD EPYC).", "Together these used 3.3 vCPU-hours."]}}